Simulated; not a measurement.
{"formula": "OsAs2", "space_group": "Pnnm", "property": "relaxed structure and ground state", "method": {"name": "r²SCAN+D3", "program": "dft", "in_general": "The crystal is relaxed with density functional theory in a plane-wave PAW code, using r²SCAN+D3, with spin. That is r²SCAN, a meta-GGA functional, with the D3(BJ) correction for dispersion forces. DFT starts from a learned potential's guess (PET-MAD or PET-OMat) where that lies near the starting structure, and from the starting structure too where the guess goes far. A few collinear magnetic orders are tried wherever a moment survives, and the relaxation keeps the starting symmetry unless such an order lowers it. All this is at 0 K, for perfectly ordered crystals, without zero-point energy, spin–orbit coupling or a Hubbard U. D3 adds an attraction between pairs of atoms, whose strength goes by their elements and their numbers of neighbours. It is used with Becke–Johnson damping and without its three-body term. D4 has one, but its pair terms differ too, since they depend on charges and have other fitted numbers. In the binding between layers, chains or molecules, that difference outweighed the triples in about half of 38 crystals that we compared. For some elements the pairs' strength can change abruptly with the number of neighbours, which put steps of up to 75 meV per atom in the energies of their measured crystals as we scaled the cells. Such steps turned up with Cr, Mn, Fe, Co, Ni, Ge, Mo, Tc, Ru, Pd, In, Sn, W, Re, Tl and Pb, though seldom with some of them."}, "structure": {"cell": {"a": 5.402, "b": 6.185, "c": 3.022}, "sites": [["Os", "2a", 0, 0, 0], ["As", "4g", 0.1704, 0.3664, 0]], "relaxed_in": "r²SCAN+D3", "starting_structure": "a measured one from the Crystallography Open Database", "before_relaxation": {"space_group": "Pnnm", "cell": {"a": 5.412, "b": 6.19, "c": 3.013}, "sites": [["Os", "2a", 0, 0, 0], ["As", "4g", 0.1701, 0.3671, 0]]}}, "values": {"volume_Å3_per_atom": 16.83, "density_g_per_cm3": 11.18, "formation_energy_eV_per_atom": -0.314, "band_gap_eV": 0.81, "least_direct_gap_eV": 1.08, "magnetic_order": "none"}, "measured": ["Measured at an unlisted temperature: a = 5.412 Å, b = 6.190 Å and c = 3.013 Å (Acta Chemica Scandinavica A 31, 253, 1977; COD 9009917). The relaxed volume is the same. In the measured cell, the relaxed fractional coordinates put every atom within 0.01 Å of its measured place."], "notes_on_the_results": {"notes": ["Relaxed OsAs₂: space group Pnnm, 6 atoms in the primitive cell, 16.83 Å³ per atom, 11.18 g/cm³", "Neighbours: Os has 6 As (2 at 2.45 and 4 at 2.48 Å) and 2 Os at 3.02 Å [OsAs₆ octahedron, angles 75 to 105°]. As has 3 Os (1 at 2.45 and 2 at 2.48 Å) and 1 As at 2.47 Å.", "Formation energy: −0.314 eV per atom, from hcp Os (space group P6_3/mmc) and grey As (space group R-3m).", "Magnetism: no moments survive from a start with parallel spins.", "Band gap (r²SCAN+D3): 0.81 eV, indirect, from a point near k = (0, 0.39, 0.19) to a point near k = (0, 0, 0.2). The least direct gap is 1.08 eV, at a point near k = (0.01, 0.26, 0.22). Here k is in the reciprocal axes of the conventional cell."]}, "run_times": {"this_calculation": ["The learned potential PET-MAD, first guess at the structure, which DFT may not use (6 atoms): 12 s on 4 vCPUs (AMD EPYC).", "r²SCAN+D3 single point, 3 runs (6 atoms): from 6 s (90 k-points, spin-polarised) to 7 s (360 k-points) on 4 vCPUs (AMD EPYC), summing to 20 s.", "r²SCAN+D3 relaxation (6 atoms, 168 k-points, 7 steps): 9 s on 4 vCPUs (AMD EPYC).", "r²SCAN+D3 single point with band energies, 3 runs (6 atoms, 224 k-points): from 6 s (bands at 32 k-points) to 9 s (bands at 228 k-points) on 4 vCPUs (AMD EPYC), summing to 21 s.", "s-dftd3, D3 dispersion energies at several volumes (6 atoms): 1 s on 4 vCPUs (AMD EPYC).", "Together these used 4.2 vCPU-minutes."]}}